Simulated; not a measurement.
{"step": "Ir(EtCp)(cod)* → Ir(cyclo[C(CHCH3)CHCHCHCH])(cod)* + H*", "covered_by": "H*, 10 in the cell, or 5.5 a nm²", "abbreviations": {"EtCp": "ethylcyclopentadienyl, C7H9", "cod": "1,5-cyclooctadiene, C8H12"}, "face": "Ir(211)", "about": "Part of a network of reactions for the thermal atomic layer deposition of Ir on itself. The slab was cut from the crystal at rev-vdW-DF2's lattice (a = 3.859 Å), and is 8.5 Å thick, with its lowest 50% of atoms held. It has (111) terraces three atoms wide, between (100) steps. In rev-vdW-DF2's tests of this slab with Cl, CO and an adatom, a finer k-mesh than the energies' moved an energy of adsorption by up to 0.008 eV (0.4%), a wider cell (where the site was the same) by 0.009 eV (0.5%), and more held layers by 0.02 eV (1.2%), where the percentages are of those energies' mean size.", "method": "Plane-wave PAW DFT in our DFT code. rev-vdW-DF2 made the structures and vibrations, from starts that learned potentials proposed, and r²SCAN+rVV10, optB88-vdW and RPBE are single points on those structures. optB88-vdW is close kin to rev-vdW-DF2, so their agreement shows little. RPBE has no dispersion, so it binds large fragments too weakly, to the slab and to each other. A star marks what is adsorbed. Energies are electronic, with no zero-point energy unless they say so. PET-MAD ran with D3 dispersion. The slab is Ir120, with its lowest 60 atoms held, in a cell of 1.82 nm² by 30 Å, with a dipole correction. Its k-mesh is 2×2 shifted for structures and 2×2 shifted for energies, which are extrapolated from a Gaussian smearing of 0.2 eV. Each energy had a search for lower electronic states. rev-vdW-DF2's also tested for a magnet, and the other methods have spin only where it found one. In a bond or a structure the slab's atoms are marked (s) and the layer's (l), and z is from the slab's highest atom under the layer alone. Atoms count as bonded within 1.22 times the sum of their covalent radii plus 0.1 Å, and hollows of different stacking aren't told apart. Wavenumbers are with the slab held still, so by the reduced mass the stretch of a bond to one of its atoms is too low, by up to about half where that atom is much the lighter. The layer is held still too, so the stretch of a heavy atom's bond to one of its light atoms can be several times too low. The layer's copies are spectators, and whatever the equation names is added to them. Every structure has that same count, which stay whole on the slab but are arranged anew, and its energy is taken against the layer alone, as its own search arranged it, which needn't be the lowest way. What is added can squeeze the spectators into the rest of a small cell, which can cost more than on a wide face at this coverage. Only a metal atom that is added, bare or in a complex, may bond to spectators, and not if one of its ligands is their like. Any other bond to one counts as another species, and so as another step. Whether such a layer would form, or last at a process's temperature, isn't tested here. Each reactant and product is at its lowest found, in a cell of its own with the whole layer. But Ir(EtCp)(cod)* was sought by landing the free molecule, so a lower form may lie behind a barrier. A path may pass through such a form, and the values still count from the given one.", "the_layer_alone_in_rev-vdW-DF2": {"copies_by_their_bonds": {"H to 2 Ir": 10}}, "search": "The learned potential PET-MAD began 18 scans and 40 guesses with the bonds half made, tried tops in 112 further arrangements of the spectators, and refined the lowest. A further search put DFT's top on the clean face among the spectators. Another search began from a low pose of Ir(EtCp)(cod)* that DFT had relaxed. DFT tried only the lowest few paths, and a lower one may exist. Moves between sites, of the spectators too, are taken to be faster than the step.", "known_errors": ["Against 15 barriers of small molecules on Ru, Rh, Ir and NiAl, derived from measurements (three are those of functionals that match molecular beams, one of them RPBE), the mean absolute error was 0.41 eV (46% of the mean size) in rev-vdW-DF2, 0.50 (55%) in r²SCAN+rVV10, 0.35 (39%) in optB88-vdW and 0.16 (18%) in RPBE. On average rev-vdW-DF2 put the 7 from the gas 0.56 eV (77%) too low, the 5 splittings on the surface 0.29 eV (31%) too low and the 3 recombinations 0.28 eV (22%) too high. In rev-vdW-DF2, 29 differences between them of over 0.2 eV (0.87 on average) were 58% off, and 86% had the right sign. So rev-vdW-DF2 missed our pass mark (0.2 eV and 25%, with differences under 50% off and 85% right in sign). RPBE met it. Trends between faces are barely tested. No measured case had a halogen, a precursor or a large ligand, or was on Mo or a silicide.", "In all 26 whole reactions that were checked against tabulated enthalpies (of metal halides, carbonyls and RuO₄), all four methods put the way from the gaseous precursor to the film too far uphill, by a mean 1.6 to 1.9 eV a molecule (47% to 57% of the mean size). Their spread doesn't show this error, and how it's shared among the steps is unknown.", "That check is of clean faces. Among spectators only two values were checked, water's binding among O on Ru and CO's barrier to burning among O on Rh (with 0.44 of a layer, against the measured 0.5), and the mean absolute error was 0.18 eV (20% of the mean size) in rev-vdW-DF2, 0.33 (37%) in r²SCAN+rVV10, 0.18 (21%) in optB88-vdW and 0.27 (30%) in RPBE. These are too few for a pass.", "A lower arrangement may exist. A fragment that is no step's reactant has seldom had such a start.", "Of 161 random states and tops on covered faces, a search twice as long from another seed found one lower by over 0.1 eV for 29 (18%), by 1.12 eV at most, and only a higher one for 25. It found one for 1 of the 2 that had none.", "In 14 random cases with no spin in the narrower cells, VASP's r²SCAN+rVV10 gave the saddles' heights over their two ends within 0.008 eV of this program's on average (1.0% of their mean size), and 0.04 eV at worst."], "outcome": "The top is a saddle that was converged on DFT's forces, with a negative curvature along its mode. DFT relaxations from its two sides gave the structures before and after it. Those could stop at 0.05 eV/Å, so either may be a shelf and no true minimum.", "top_above_the_reactants_eV": {"covered": {"rev-vdW-DF2": 0.68, "r²SCAN+rVV10": 0.63, "optB88-vdW": 0.77}, "clean": {"rev-vdW-DF2": 0.73, "r²SCAN+rVV10": 0.7}}, "top_above_the_free_molecule_eV": {"covered": {"rev-vdW-DF2": -2.28, "r²SCAN+rVV10": -3.09, "optB88-vdW": -1.97, "RPBE": 1.68, "range": "4.77 eV, 212% of their mean size (1.12 eV without RPBE)", "signs": "differ, but only by RPBE's"}, "clean": {"rev-vdW-DF2": -3.62, "r²SCAN+rVV10": -4.44, "optB88-vdW": -3.35, "RPBE": 0.2}}, "rise_of_the_top_from_the_clean_face_eV": {"rev-vdW-DF2": 1.33, "r²SCAN+rVV10": 1.36, "optB88-vdW": 1.38, "RPBE": 1.48, "range": "0.15 eV, 11% of their mean size (0.05 eV without RPBE)", "signs": "agree"}, "rates": {"about": "By transition-state theory, at kT/h over the highest in free energy of the top and the two sides, with no tunnelling, diffusion or count of equivalent paths. Where two fragments meet, a constant is per site, and is to be multiplied by both coverages. The adsorbate's atoms vibrate harmonically on a rigid slab, with imaginary modes and those under 50 cm⁻¹ raised to that, which understates the entropy of what is loosely bound. They leave out the layer's own vibrations and the entropy of its arrangements. The products apart have no energy here, so no rise to them is counted.", "°C": [200, 300, 400], "forward": {"rev-vdW-DF2_zero_point_change_to_the_top_eV": -0.16, "rev-vdW-DF2_prefactor_over_the_top_at_300_°C_per_s": "3.6e+12", "log10_rate_constant_per_s": {"rev-vdW-DF2": [7.0, 8.0, 8.7], "r²SCAN+rVV10": [7.5, 8.4, 9.1], "optB88-vdW": [6.0, 7.2, 8.0], "RPBE": [5.6, 6.9, 7.8], "range": [1.9, 1.5, 1.3], "range_without_RPBE": [1.5, 1.2, 1.1]}}, "from_the_gas": {"about": "Of an ideal gas that is trapped at every collision, and then either leaves or takes this step, on 15 sites a nm². It assumes a free way to where the path begins, which may be a ready hole in the layer, so the real chance may be orders of magnitude lower.", "collisions_per_site_and_s_at_10_Pa": [4100.0, 3700.0, 3400.0], "log10_chance_per_collision_if_the_way_in_is_free": {"rev-vdW-DF2": [0.0, 0.0, 0.0], "r²SCAN+rVV10": [0.0, 0.0, 0.0], "optB88-vdW": [0.0, 0.0, 0.0], "RPBE": [-23.9, -21.0, -19.0], "range": [23.9, 21.0, 19.0], "range_without_RPBE": [0.0, 0.0, 0.0]}}}, "in_rev-vdW-DF2": {"apart": {"Ir(EtCp)(cod)*": "Ir to 5 Ir; C to 1 Ir (×5)", "H*": "H to 2 Ir"}, "along_the_path": {"before": {"eV_against_the_top_on_the_structures_mesh": -0.69, "parting_C6–H7_Å": 1.1, "bonded": "Ir to 5 Ir; C to 1 Ir (×5)"}, "top": {"eV_against_the_top_on_the_structures_mesh": 0.0, "parting_C6–H7_Å": 1.46, "bonded": "Ir to 5 Ir; C to 1 Ir (×6); H to 2 Ir"}, "after": {"eV_against_the_top_on_the_structures_mesh": -0.6, "parting_C6–H7_Å": 3.28, "bonded": "Ir to 5 Ir; C to 1 Ir (×6); H to 3 Ir"}}, "at_the_top": {"bonds_to_the_slab_Å": {"Ir1–Ir(s)": [2.68, 2.7, 2.78, 2.79, 2.81], "C6–Ir(s)": [2.37], "H7–Ir(s)": [1.87, 1.91], "C9–Ir(s)": [2.09], "C10–Ir(s)": [2.23], "C12–Ir(s)": [2.14], "C16–Ir(s)": [2.23], "C30–Ir(s)": [2.16]}, "own_bonds_Å": {"C2–C6": 1.51, "C6–C9": 1.46, "C9–C10": 1.49, "C10–C12": 1.5, "Ir1–C14": 2.14, "C12–C14": 1.53, "C9–C16": 1.47, "C14–C16": 1.5, "Ir1–C18": 2.21, "Ir1–C20": 2.2, "C18–C20": 1.42, "C20–C22": 1.52, "C22–C25": 1.54, "Ir1–C28": 2.23, "C25–C28": 1.53, "C28–C30": 1.49, "C30–C32": 1.52, "C18–C35": 1.5, "C32–C35": 1.53}, "bader_charge_e": -0.06, "bader_charges_e": {"Ir1": 0.32, "C2": 0.04, "C6": -0.06, "C9": -0.09, "C10": -0.08, "C12": -0.09, "C14": -0.08, "C16": -0.08, "C18": -0.09, "C20": -0.07, "C22": 0.05, "C25": 0.04, "C28": -0.09, "C30": -0.1, "C32": 0.04, "C35": 0.03}, "work_function_eV": {"the_layer_alone": 5.71, "with_it": 4.33}, "wavenumbers_cm-1": "599i 75 86 97 115 127 137 142 149 183 202 209 224 243 258 273 292 297 300 331 346 361 381 415 431 460 478 522 575 582 620 631 633 682 694 734 762 772 796 832 847 854 857 857 895 911 929 942 951 957 964 973 996 1004 1007 1015 1018 1044 1054 1064 1065 1081 1112 1142 1148 1167 1177 1188 1210 1215 1219 1229 1253 1261 1286 1294 1295 1315 1318 1322 1329 1357 1360 1377 1389 1421 1431 1432 1442 1447 1453 2661 2851 2883 2898 2907 2913 2925 2927 2930 2936 2949 2954 2974 2978 2979 3002 3006 3025 3034 3053", "to_the_nearest_spectators_Å": ["H33–H(l) 2.23", "H11–H(l) 2.45", "H21–H(l) 2.74"], "structure_Å": "Ir1 0.00 0.00 0.94; C2 -1.89 -4.91 3.25; H3 -1.45 -4.57 4.20; H4 -2.63 -4.18 2.91; H5 -2.42 -5.86 3.44; C6 -0.79 -5.12 2.24; H7 -1.35 -6.03 1.24; H8 -0.09 -5.93 2.50; C9 -0.14 -4.01 1.55; C10 1.23 -4.03 0.97; H11 1.84 -4.90 1.26; C12 1.84 -2.68 1.22; H13 2.72 -2.72 1.88; C14 0.73 -1.81 1.82; H15 1.02 -1.55 2.85; C16 -0.53 -2.62 1.78; H17 -1.22 -2.48 2.62; C18 0.50 1.95 1.84; H19 1.24 2.45 1.18; C20 1.07 0.92 2.63; H21 2.13 0.72 2.47; C22 0.52 0.62 4.01; H23 0.43 1.58 4.55; H24 1.24 0.02 4.57; C25 -0.84 -0.09 3.94; H26 -0.69 -1.16 4.19; H27 -1.54 0.29 4.71; C28 -1.52 -0.03 2.57; H29 -2.14 -0.92 2.44; C30 -2.38 1.13 2.21; H31 -3.44 0.96 2.45; C32 -1.90 2.44 2.80; H33 -2.65 3.23 2.66; H34 -1.82 2.30 3.90; C35 -0.56 2.94 2.24; H36 -0.77 3.55 1.34; H37 -0.09 3.65 2.96; Ir(s) -0.19 1.24 -1.43; Ir(s) 0.37 -1.44 -1.42; Ir(s) 2.24 0.31 -0.72; Ir(s) -1.78 -1.96 0.06; Ir(s) -2.42 0.83 0.07; Ir(s) -1.40 -4.63 0.00; Ir(s) -0.82 -7.35 -0.03; Ir(s) 0.94 -4.14 -1.24; Ir(s) 2.78 -2.33 -0.67; H(l) -3.06 4.81 1.14; H(l) 0.91 -6.92 0.24; H(l) 4.55 0.78 1.19"}}, "notes": ["In RPBE the reactant lies above the free molecule at this structure, so barriers and rates from that state mean little there."], "doubts": ["The barrier to getting through the layer from the gas has no estimate here, and may be what limits this step.", "Some of these results are doubtful; see the notes after them."], "notes_on_the_results": {"doubts": ["Ir(EtCp)(cod)* has a ring that lies on the surface, and holds its Ir by only one carbon, so it's well on the way to splitting.", "Ir(EtCp)(cod)* on the clean face has a ring that lies on the slab, and holds its Ir by only one carbon, so it's well on the way to splitting."]}, "run_times": ["a search for a fragment's layers with the learned potential PET-MAD (163 atoms): 3,599 s on 16 vCPUs (AMD EPYC).", "anneals by molecular dynamics, and relaxations with a learned potential, and not DFT (130 atoms): 64 s on one shared H100.", "relaxations with a learned potential, and not DFT (130 atoms): 1 s on one shared H100.", "rev-vdW-DF2 relaxation of a slab in our DFT code, 4 runs (130 atoms): 131 to 173 s each on 16 vCPUs (AMD EPYC).", "rev-vdW-DF2 single point on a slab in our DFT code, with a search for lower electronic states, 4 runs (130 to 167 atoms): 92 to 507 s each on 16 vCPUs (AMD EPYC).", "a search for a fragment's poses with the learned potential PET-MAD (157 atoms): 911 s on 16 vCPUs (AMD EPYC).", "a search for a step's saddles with the learned potential PET-MAD, 4 runs (157 to 167 atoms): 648 to 3,707 s each on 16 vCPUs (AMD EPYC, Intel Xeon).", "a search for a fragment's poses among spectators with the learned potential PET-MAD (167 atoms): 764 s on 16 vCPUs (AMD EPYC).", "rev-vdW-DF2 search for a saddle and its ends in our DFT code, with the learned potential PET-MAD choosing the steps, 2 runs (167 atoms): 4,060 to 10,890 s each on 16 vCPUs (AMD EPYC, Intel Xeon).", "r²SCAN+rVV10 single point on a slab in our DFT code, with a search for lower electronic states, 2 runs (130 to 167 atoms): 261 to 398 s each on 16 vCPUs (AMD EPYC).", "optB88-vdW single point on a slab in our DFT code, with a search for lower electronic states, 2 runs (130 to 167 atoms): 151 to 539 s each on 16 vCPUs (AMD EPYC, Intel Xeon).", "RPBE single point on a slab in our DFT code, with a search for lower electronic states, 2 runs (130 to 167 atoms): 80 to 141 s each on 16 vCPUs (AMD EPYC, Intel Xeon).", "rev-vdW-DF2 force constants of an adsorbate by finite differences in our DFT code, 7 runs (167 atoms): 1,381 to 3,104 s each on 16 vCPUs (AMD EPYC, Intel Xeon)."]}